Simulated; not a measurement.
{"formula": "ZrRu3C", "space_group": "Pm-3m", "property": "vacancy", "of": {"defect": "Ru vacancy", "charge": 0}, "method": {"name": "r²SCAN supercell, relaxed in a fixed cell", "program": "dft", "known_error": "In 25 pure metals the vacancy's energy was 0.3 eV from the measured one on average and up to 1.1 eV off; no alloy or metallic compound was checked, and of magnetic compounds only two oxides, whose O vacancies were 0.3 and 0.9 eV too high."}, "notes": ["It is in a supercell of 60 atoms that repeats every 10.0 Å."], "caution": "Some of these results are doubtful; see the notes after them.", "values": {"formation_energy_with_its_atom_put_in_its_element_eV": 1.32, "the_same_with_no_atom_moved_eV": 2.15, "element_as": "hcp Ru (space group P6_3/mmc)", "change_of_net_moment_muB": 0.0}, "structure": {"cell": {"a": 4.072}, "sites": [["Zr", "1a", 0, 0, 0], ["Ru", "3c", 0, 0.5, 0.5], ["C", "1b", 0.5, 0.5, 0.5]], "relaxed_in": "r²SCAN", "starting_structure": "a calculated one from the Materials Project"}, "ground_state": {"method": "r²SCAN", "program": "dft", "energy_above_hull_meV_per_atom": 30, "magnetic_order": "none"}, "notes_on_the_results": {"notes": ["Relaxing moves the nearest atoms: 2 C by 0.32 Å inwards. The only distance that shortens by 0.4 Å or more, to under 3.6 Å, is C–C, from 4.07 to 3.44 Å.", "A learned potential (PET-OMat) gave DFT its first guess. It also pushed the atoms around this vacancy to look for other minima, and the lowest that it reached in that way led DFT to a higher form. From the undistorted crystal, DFT reached the same energy. Also relaxed: the same site from a pushed guess, 0.21 eV higher (its largest move is C's 1.26 Å and its shortest new contact is C–C at 1.55 Å). That comparison is only on the relaxation's coarser k-points.", "The crystal lies above a mixture that has elemental Ru, so Ru's chemical potential in it may be above the element's, which would raise the energy by as much."]}, "run_times": {"this_property": ["The learned potential PET-OMat, relaxations of a supercell with a vacancy (59 atoms, 1 defect position): 21 s on 16 vCPUs (Intel Xeon).", "r²SCAN relaxation in a fixed cell, 4 runs (3×3×3 k-mesh): from 42 s (60 atoms, 4 steps) to 68 s (59 atoms, 5 steps) on 16 vCPUs (AMD EPYC), summing to 3.7 min.", "r²SCAN single point, 8 runs (59 atoms): from 37 s (3×3×3 k-mesh) to 2.8 min (192 k-points) on 16 vCPUs, summing to 10 min.", "r²SCAN single point, 2 runs (5 atoms): 8 s (324 k-points) and 27 s (2,304 k-points) on 4 vCPUs (AMD EPYC).", "Together these used 3.9 vCPU-hours.", "Its runs, timed or not, include those on the perfect crystal, but not any shared ones behind its element's energy."]}}